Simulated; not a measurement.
{"formula": "Cs3Y2ScS6", "space_group": "C2/m", "property": "orbital make-up of the electronic states", "method": {"name": "r²SCAN+rVV10, with Löwdin's projections of the states", "program": "our DFT code", "known_error": "In our tests on 61 crystals, our DFT code and VASP agreed within 0.05 eV on a centre and 1 point on a share nine times in ten, but another choice of orbitals often changes a share by 10 to 60% of itself, and typically moves a centre by 0.1 eV, or by 0.3 for an early metal's d and 0.7 for a metal's p."}, "notes": ["Our DFT code projects the states on free atoms' orbitals, made orthogonal by Löwdin's method, and our own script averages over energy, so counts and shares are approximate.", "A shell's centre is the mean energy of the middle 80% of its filled states, over all its element's atoms, and its marks are the means around their 10% and 90% points. Its count includes its share of the bonds, so a formally empty shell has one too.", "Energies are from the valence-band top, and states are counted down to −17 eV. A shell may have gaps between its marks, so its centre is a mean and needn't be a level. Weight in a distant band can pull a mark far out, and the centre too.", "The shares of the highest filled and the lowest empty state are means over any states that are degenerate with them. Those within 0.3 eV can differ, since a flatter band nearby can outweigh that state.", "The rest of the states lies in shells that aren't named, such as most elements' outer s, or in no orbital, as between the atoms. Most metals' empty p shells aren't projected on, so their neighbours' counts and shares take in part of that weight.", "The empty d shell of Cs isn't projected on, so the other atoms' shares take in part of that weight.", "The d shells of Y and Sc are wide enough to take in part of the neighbours' states, so their weight in the filled states can be too high.", "These states are calculated without spin–orbit coupling, which would split Cs 5p.", "The remaining notes are on the crystal's structure and ground state.", "The gap in r²SCAN+rVV10 is typically 20 to 30% too narrow, by our tests."], "values": {"filled_shells": {"Cs 5p": {"electrons_per_atom": 5.9, "centre_eV": -8.13, "lower_mark_eV": -8.8, "upper_mark_eV": -7.7}, "Y 4d": {"electrons_per_atom": 1.7, "centre_eV": null, "lower_mark_eV": null, "upper_mark_eV": -1.0}, "Sc 3d": {"electrons_per_atom": 1.5, "centre_eV": null, "lower_mark_eV": null, "upper_mark_eV": -1.0}, "S 3p": {"electrons_per_atom": 5.0, "centre_eV": -1.48, "lower_mark_eV": -2.6, "upper_mark_eV": -0.5}}, "shares_within_0.3_eV_of_the_valence_band_top_percent": {"S 3p": 94, "Y 4d": 1, "Sc 3d": 1, "the rest": 4}, "shares_within_0.3_eV_of_the_conduction_band_bottom_percent": {"Y 4d": 35, "Sc 3d": 27, "S 3p": 5, "the rest": 32}, "shares_of_the_highest_filled_state_percent": {"S 3p": 98, "the rest": 2}, "shares_of_the_lowest_empty_state_percent": {"Y 4d": 36, "Sc 3d": 24, "S 3p": 4, "the rest": 36}}, "structure": {"cell": {"a": 6.918, "b": 11.979, "c": 8.319, "beta": 106.1}, "sites": [["Cs", "2a", 0, 0, 0], ["Cs", "4g", 0, 0.3311, 0], ["Y", "4h", 0, 0.1665, 0.5], ["Sc", "2d", 0, 0.5, 0.5], ["S", "4i", 0.2394, 0, 0.681], ["S", "8j", 0.2204, 0.3396, 0.6797]], "relaxed_in": "r²SCAN+rVV10", "starting_structure": "a calculated one from the Alexandria database"}, "ground_state": {"method": "r²SCAN+rVV10", "program": "our DFT code", "energy_above_hull_meV_per_atom": 10, "magnetic_order": "none"}, "notes_on_the_results": {"notes": ["Part of Y 4d lies far down, among the s bands, which pull its lower mark down to −11.3 eV, and can pull its centre too, which comes out at −2.92 eV, so neither is given as a value.", "Part of Sc 3d lies far down, among the s bands, which pull its lower mark down to −8.0 eV, and can pull its centre too, which comes out at −1.98 eV, so neither is given as a value.", "The highest energy at which Cs 5p holds most of the states is −7.59 eV, and the next band begins 4.40 eV above that."]}, "run_times": {"this_property": ["Our DFT code, r²SCAN+rVV10 single point with density of states (12 atoms, 100 k-points, 700-point k-mesh for the density of states): 51 s on 16 vCPUs (Intel Xeon)."]}}